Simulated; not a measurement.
{"formula": "Y3RhCu2", "space_group": "P4/mmm", "property": "electric field gradients and quadrupole couplings", "method": {"name": "r²SCAN", "program": "dft", "known_error": "In our tests on 74 crystals, 83 quadrupole couplings of various elements lay typically 10% from the measured ones, and within 25% four times in five, though small ones can be far off."}, "notes": ["The gradients are for atoms at rest. Vzz is the tensor's principal value of largest size. A coupling is the size of eQVzz/h, for the isotope's tabulated quadrupole moment Q (Stone, IAEA, INDC(NDS)-0833, 2021). A site's number counts its element's sites in the structure's order."], "caution": "Some of these results are doubtful; see the notes after them.", "values": {"sites": {"Y1": {"Vzz_1e21_V_per_m2": -1.49, "asymmetry": 0.0}, "Y2": {"Vzz_1e21_V_per_m2": 0.26, "asymmetry": 0.0}, "Rh": {"Vzz_1e21_V_per_m2": -1.41, "asymmetry": 0.0}, "Cu": {"Vzz_1e21_V_per_m2": 0.41, "asymmetry": 0.0, "Vzz_axis": "along c", "isotope": "63Cu", "quadrupole_coupling_size_MHz": 2.19, "highest_NQR_line_MHz": 1.09}}}, "structure": {"cell": {"a": 3.449, "c": 10.362}, "sites": [["Y", "1a", 0, 0, 0], ["Y", "2g", 0, 0, 0.3374], ["Rh", "1d", 0.5, 0.5, 0.5], ["Cu", "2h", 0.5, 0.5, 0.1694]], "relaxed_in": "r²SCAN", "starting_structure": "a calculated one from the Alexandria database"}, "ground_state": {"method": "r²SCAN", "program": "dft", "energy_above_hull_meV_per_atom": 37, "magnetic_order": "none"}, "notes_on_the_results": {"notes": ["At Cu, a coarser mesh of k-points changes the gradient by 10%.", "By Löwdin's projections, Cu's d orbitals hold 9.70 electrons, and dxy + dx²−y² − (dxz + dyz)/2 − dz² is 0.00, with z along the axis of Vzz. These counts move charge from anions to cations, so they compare only between sites with like neighbours, and to about 0.03 electron. A positive imbalance makes Vzz more positive, but uneven p orbitals, which aren't counted, often outweigh it.", "At Y1, Y2 and Rh, a coarser mesh of k-points may change the gradient by up to a quarter, or by 0.04 × 10²¹ V/m² where it is small."]}, "run_times": {"this_property": ["r²SCAN single point with electric field gradients (6 atoms, 3,240 k-points): 7 s on 16 vCPUs (AMD EPYC).", "r²SCAN single point with electric field gradients (6 atoms, 1,452 k-points): 14 s on 4 vCPUs (AMD EPYC).", "r²SCAN single point (6 atoms, 726 k-points): 11 s on 4 vCPUs (AMD EPYC).", "Together these used 3.5 vCPU-minutes."]}}